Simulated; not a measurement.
{"formula": "MoO3", "space_group": "Pnma", "property": "an insulator's quasiparticle gap, as photoemission measures it", "method": {"name": "a repeat of G₀W₀, starting from the crystal as relaxed in r²SCAN+rVV10", "program": "VASP 6.6.1", "settings": {"start": "r²SCAN"}, "as_run": ["G₀W₀ was repeated only on a coarser k-mesh and with the smaller bases, with no estimate of the repeat's own error. The corrections for finer meshes and for the largest basis are our DFT code's in both results, and are unchecked."], "by_quantity": ["band gap, least direct gap: G₀W₀ from r²SCAN"], "the_first_calculation_in_general": "One step of many-body perturbation theory corrects a starting functional's band edges for screened exchange and correlation. Excitons, phonons and spin–orbit coupling, which usually lower absorption edges, are left out. Started from r²SCAN it averaged 0.1 eV above 24 simple solids' measured gaps, and started from HSE06 0.3, scattering by 0.2. From r²SCAN, shallow filled d levels left gaps too narrow, by 1.4 eV in CuCl and 0.5 in ZnO, probably partly because our basis is incomplete. Our DFT code calculates the quasiparticle levels. Our own scripts extrapolate them in plane waves and k-points, interpolate the corrections onto the crystal's denser bands, and for heavy atoms may estimate spin–orbit coupling from its effect in r²SCAN."}, "caution": "Some of these results are doubtful; see the notes after them.", "structure": {"cell": {"a": 13.766, "b": 3.677, "c": 3.907}, "sites": [["Mo", "4c", 0.105, 0.25, 0.0779], ["O", "4c", 0.0889, 0.25, 0.5205], ["O", "4c", 0.2256, 0.25, 0.0345], ["O", "4c", 0.4338, 0.25, 0.4999]], "relaxed_in": "r²SCAN+rVV10", "starting_structure": "a measured one from the Crystallography Open Database"}, "values": {"band_gap_by_G₀W₀_from_r²SCAN_in_eV": 3.63, "least_direct_gap_by_G₀W₀_from_r²SCAN_in_eV": 4.6, "excess_of_the_least_direct_gap_over_the_band_gap_by_G₀W₀_from_r²SCAN_in_eV": 0.97}, "notes_on_the_results": {"notes": ["VASP repeated G₀W₀ from r²SCAN on the ground state's structure, with its own PAW files, on 12 k-points. A band edge lies off that mesh, so the two codes are taken to differ there as they do on it. VASP also repeated the runs that extrapolate the basis, up to a cutoff of 165 eV in the screening, on a coarse mesh. The corrections for finer meshes and higher cutoffs are our DFT code's.", "Band gap by G₀W₀: 3.63 eV with VASP's runs in place of those of our DFT code, against 3.64 from our DFT code alone. The least direct gap is 4.60 eV, against 4.61.", "G₀W₀ was repeated only on a coarser k-mesh and with the smaller bases, with no estimate of the repeat's own error. The corrections for finer meshes and for the largest basis are our DFT code's in both results, and are unchecked."]}, "run_times": {"this_calculation": ["VASP, G₀W₀@r²SCAN quasiparticle energies with their ground state, 4 runs (16 atoms): from 3.4 min (4 k-points, 544 bands, 105 eV screening cutoff) to 20 min (12 k-points, 512 bands, 100 eV screening cutoff) on 16 vCPUs, summing to 37 min."]}}